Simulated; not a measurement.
{"series": "Pt adatoms on TiN(111), with different endings", "what_changes": "the surface's ending", "about": "These values are gathered from the members' own records, and the series may have further members that aren't given here. A pair of members is compared in the methods that have both. The methods disagree on it if two put it in opposite orders, each by more than any stated margin, and it's otherwise too close to tell if one is within that margin. Signs are counted likewise. A percentage is null where the mean size is within the margin. Agreement between methods doesn't show that they're right.", "quantities": [{"quantity": "adsorption energy, in eV", "methods_and_checks": ["Plane-wave PAW in the DFT code. Sites and paths were searched on a learned potential that was corrected to each member's first method, and were converged in every semilocal one, while any hybrid's values are single points. An adsorption energy is from the clean slab and the free atom, and is negative where the atom binds. Against 26 measured adsorption energies of metal atoms, nearly all on metals, r²SCAN+rVV10's median error is 26% (0.53 eV; always guessing the measured median gives 15%), and it binds too strongly in 21. That misses our mark of 10%."], "members": [{"member": "TiN(111), with a full layer of F in the places of the next N", "note": "Its own record lists a doubt, and the adatom is only metastable on the surface. A rearranged structure has an adsorption energy of -4.00 eV in r²SCAN+rVV10.", "r²SCAN+rVV10": -2.633, "rev-vdW-DF2": -2.34, "RPBE": -1.298}, {"member": "TiN(111), with a full layer of NH in the places of the next N", "note": "Its own record lists a doubt, and the adatom is only metastable on the surface. A rearranged structure has an adsorption energy of -2.82 eV in r²SCAN+rVV10. Its lowest site has opened a bond of the surface's caps.", "r²SCAN+rVV10": -2.229, "rev-vdW-DF2": -2.222}, {"member": "TiN(111), with a full layer of O in the places of the next N", "note": "Its own record lists a doubt, and the adatom is only metastable on the surface.", "r²SCAN+rVV10": -1.985, "rev-vdW-DF2": -1.982, "RPBE": -0.926}, {"member": "bare TiN(111), ending in Ti", "note": "Its own record lists a doubt.", "rev-vdW-DF2": -7.113, "r²SCAN+rVV10": -7.127, "RPBE": -6.17}], "agreement": {"margin": 0.02, "all methods": {"on_each_member's_sign": {"agree": 4, "disagree": 0}, "on_each_pair's_order": {"agree": 6, "disagree": 0}}, "rev-vdW-DF2 against r²SCAN+rVV10": {"on_each_member's_sign": {"agree": 4, "disagree": 0}, "on_each_pair's_order": {"agree": 6, "disagree": 0}, "mean_difference": 0.0792, "mean_absolute_difference_as_percent_of_the_mean_size": 2.3, "mean_absolute_difference_in_changes_between_members_as_percent_of_their_mean_size": 5.5}, "RPBE against r²SCAN+rVV10": {"on_each_member's_sign": {"agree": 3, "disagree": 0}, "on_each_pair's_order": {"agree": 3, "disagree": 0}, "mean_difference": 1.12, "mean_absolute_difference_as_percent_of_the_mean_size": 28.5, "mean_absolute_difference_in_changes_between_members_as_percent_of_their_mean_size": 7.4}}}, {"quantity": "barrier for hopping, in the easiest direction, in eV"}]}